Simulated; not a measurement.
{"formula": "KLiHfCl6", "space_group": "P-31c", "property": "phonon spectrum", "method": {"name": "harmonic phonons by finite displacements in r²SCAN+rVV10", "program": "The DFT code for the forces and phonopy 4.13 for the interpolation, with our own scripts for the force constants and sums", "known_error": "In our tests of r²SCAN on insulators without moments, the highest optical frequency at Γ, without any longitudinal shift, was typically 1.3% from the measured one (91 crystals) and the entropy at 298 K 1.2% (62), with nine in ten within about 6 and 4%, but one soft polar mode was 30% too low."}, "notes": ["The force constants are from frozen waves at 4 distinct wavevectors, on a superlattice that is at least 12 Å across.", "The LO–TO splitting is from Born charges and ε∞ found by perturbation theory with r²SCAN.", "The optical frequencies at Γ are without the shift of the longitudinal modes.", "The sums over the modes are given whether or not the crystal survives to each temperature, and leave out anharmonicity and thermal expansion.", "An instability between the calculated wavevectors could be missed, as could a weak one to a uniform strain.", "The Debye temperature is that of a Debye spectrum with the same mean frequency, and can lie far from the usual one, which rests on the sound waves.", "Wavevectors q are in the reciprocal axes of the conventional cell.", "The values leave out spin–orbit coupling.", "The remaining notes are on the crystal's structure and ground state.", "The gap of a halide in r²SCAN+rVV10 is typically 25 to 35% too narrow, by our tests."], "caution": "Some of these results are doubtful; see the notes after them.", "structure": {"cell": {"a": 6.496, "c": 13.368}, "sites": [["K", "2b", 0, 0, 0], ["Li", "2c", "1/3", "2/3", 0.25], ["Hf", "2d", "2/3", "1/3", 0.25], ["Cl", "12i", 0.0109, 0.3745, 0.6439]], "relaxed_in": "r²SCAN+rVV10", "starting_structure": "a calculated one from the Alexandria database"}, "values": {"has_imaginary_modes": null, "highest_frequency_cm-1": 353, "optical_frequencies_at_gamma_cm-1": [30, 30, 31, 52, 53, 53, 65, 65, 83, 83, 87, 93, 93, 96, 99, 99, 103, 106, 112, 116, 116, 139, 139, 141, 149, 149, 156, 176, 176, 183, 183, 190, 199, 224, 225, 232, 232, 232, 232, 263, 263, 265, 265, 291, 291, 294, 294, 312, 331, 333, 352], "highest_longitudinal_frequency_at_gamma_cm-1": 353, "frequencies_at_zone_boundary_cm-1": {"M": [15, 15, 23, 34, 38, 50, 53, 59, 60, 60, 70, 71, 82, 90, 92, 93, 94, 103, 106, 109, 109, 120, 125, 130, 136, 138, 141, 144, 153, 156, 170, 173, 176, 184, 196, 206, 218, 219, 230, 230, 247, 251, 275, 281, 282, 287, 291, 299, 301, 303, 304, 320, 333, 334], "L": [17, 17, 32, 32, 45, 45, 58, 58, 60, 60, 63, 63, 86, 86, 93, 93, 100, 100, 107, 107, 116, 116, 129, 129, 141, 141, 142, 142, 148, 148, 174, 174, 180, 180, 202, 202, 218, 218, 230, 230, 249, 249, 278, 278, 282, 282, 297, 297, 302, 302, 312, 312, 333, 333], "A": [21, 21, 21, 21, 24, 24, 59, 59, 59, 59, 71, 71, 86, 86, 86, 86, 101, 101, 110, 110, 110, 110, 110, 110, 144, 144, 144, 144, 155, 155, 180, 180, 180, 180, 196, 196, 224, 224, 232, 232, 232, 232, 264, 264, 264, 264, 293, 293, 293, 293, 332, 332, 353, 353]}, "dispersion_cm-1": {"(ζ, 0, 0)": {"ζ = 0": [0, 0, 0, 30, 30, 31, 52, 53, 55, 65, 65, 83, 87, 90, 93, 93, 96, 99, 99, 103, 106, 112, 116, 117, 139, 139, 141, 149, 156, 156, 176, 176, 183, 188, 190, 199, 225, 225, 232, 232, 232, 251, 263, 265, 265, 289, 291, 294, 294, 312, 330, 331, 333, 352], "ζ = 1/4": [7, 21, 27, 31, 39, 46, 48, 52, 59, 60, 66, 71, 82, 85, 90, 93, 94, 102, 106, 111, 116, 120, 123, 125, 129, 136, 144, 146, 152, 153, 174, 179, 179, 182, 197, 202, 221, 222, 231, 231, 246, 251, 268, 271, 275, 288, 296, 297, 297, 304, 323, 329, 333, 334], "ζ = 1/2": [15, 15, 23, 34, 38, 50, 53, 59, 60, 60, 70, 71, 82, 90, 92, 93, 94, 103, 106, 109, 109, 120, 125, 130, 136, 138, 141, 144, 153, 156, 170, 173, 176, 184, 196, 206, 218, 219, 230, 230, 247, 251, 275, 281, 282, 287, 291, 299, 301, 303, 304, 320, 333, 334]}, "(ζ, ζ, 0)": {"ζ = 0": [0, 0, 0, 30, 30, 31, 52, 53, 55, 65, 65, 83, 87, 90, 93, 93, 96, 99, 99, 103, 106, 112, 116, 117, 139, 139, 141, 149, 156, 156, 176, 176, 183, 188, 190, 199, 225, 225, 232, 232, 232, 251, 263, 265, 265, 289, 291, 294, 294, 312, 330, 331, 333, 352], "ζ = 1/3*": [30, 30, 41, 41, 48, 50, 50, 50, 52, 57, 57, 63, 83, 83, 94, 94, 95, 103, 115, 117, 117, 120, 121, 121, 141, 146, 146, 146, 147, 147, 171, 171, 181, 182, 199, 199, 219, 219, 233, 236, 251, 251, 270, 273, 284, 284, 293, 293, 302, 302, 309, 321, 333, 333], "ζ = 1/2": [15, 15, 23, 34, 38, 50, 53, 59, 60, 60, 70, 71, 82, 90, 92, 93, 94, 103, 106, 109, 109, 120, 125, 130, 136, 138, 141, 144, 153, 156, 170, 173, 176, 184, 196, 206, 218, 219, 230, 230, 247, 251, 275, 281, 282, 287, 291, 299, 301, 303, 304, 320, 333, 334]}, "(0, 0, ζ)": {"ζ = 0": [0, 0, 0, 30, 30, 31, 53, 53, 60, 65, 65, 83, 83, 87, 93, 93, 96, 99, 99, 103, 109, 112, 116, 116, 139, 139, 141, 149, 149, 168, 176, 176, 183, 183, 190, 199, 225, 225, 232, 232, 232, 232, 263, 263, 265, 265, 291, 291, 294, 294, 331, 333, 352, 353], "ζ = 1/4*": [11, 11, 14, 28, 28, 30, 55, 55, 63, 63, 63, 81, 84, 84, 90, 90, 99, 103, 104, 104, 110, 112, 115, 115, 141, 141, 146, 148, 148, 164, 177, 177, 182, 182, 192, 198, 225, 225, 232, 232, 232, 232, 263, 263, 265, 265, 292, 292, 293, 293, 331, 332, 352, 353], "ζ = 1/2": [21, 21, 21, 21, 24, 24, 59, 59, 59, 59, 71, 71, 86, 86, 86, 86, 101, 101, 110, 110, 110, 110, 110, 110, 144, 144, 144, 144, 155, 155, 180, 180, 180, 180, 196, 196, 224, 224, 232, 232, 232, 232, 264, 264, 264, 264, 293, 293, 293, 293, 332, 332, 353, 353]}}, "density_of_states": {"bin_width_cm-1": 20, "percent_of_modes": [2, 6, 9, 6, 8, 10, 7, 8, 5, 4, 4, 5, 4, 5, 7, 5, 5, 0]}, "mean_frequency_cm-1": 162, "mean_frequency_by_element_cm-1": {"K": 114, "Li": 242, "Hf": 119, "Cl": 165}, "debye_temperature_of_the_mean_frequency_K": 312, "widest_gap_cm-1": 12, "branch_groups": [{"branches": 36, "range_cm-1": [0, 206], "kinetic_energy_percent": {"Cl": 68, "K": 17, "Hf": 13}}, {"branches": 6, "range_cm-1": [218, 252], "kinetic_energy_percent": {"Li": 55, "Cl": 44}}, {"branches": 12, "range_cm-1": [263, 353], "kinetic_energy_percent": {"Cl": 74, "Li": 17}}], "zero_point_energy_meV_per_atom": 30.2, "vibrational_free_energy_meV_per_atom": {"50 K": 29, "100 K": 23, "200 K": 0, "298 K": -34, "600 K": -181, "1000 K": -435}, "vibrational_entropy_J_per_K_mol_atoms": {"50 K": 6.7, "100 K": 15.3, "200 K": 28.6, "298 K": 37.6, "600 K": 54.4, "1000 K": 67.0}, "isochoric_heat_capacity_J_per_K_mol_atoms": {"50 K": 8.9, "100 K": 16.1, "200 K": 21.7, "298 K": 23.4, "600 K": 24.5, "1000 K": 24.8}, "isochoric_specific_heat_at_298_K_J_per_g_K": 0.481, "mean_on_site_force_constant_N_per_m": {"K": 34, "Li": 25, "Hf": 253, "Cl": 76}, "rms_displacement_along_one_axis_at_298_K_Å": null, "rms_displacement_along_one_axis_at_0_K_Å": null, "rms_displacement_by_axis_at_298_K_Å": null}, "ground_state": {"method": "r²SCAN+rVV10", "program": "dft", "energy_above_hull_meV_per_atom": 18, "magnetic_order": "none"}, "notes_on_the_results": {"notes": ["No mode is imaginary at the wavevectors that were calculated. Between them the interpolation dips to 6i cm⁻¹ in a few modes, which is probably its own error. Calculated directly at q = (1/4, 0, 0), where it gave 6i, the lowest mode is 7 cm⁻¹.", "The zone's boundary is listed only where a wave doubles the cell. The softest mode there has 68% of its kinetic energy on Cl and 31% on Hf. Cl moves furthest.", "The displacements are unsettled and may be far off, and the sums at 50 to 200 K are less sure than the rest, since they rest on the longest waves, which the interpolation makes too soft.", "A mode at Γ or on the zone's boundary is too soft, beside the calculation's noise, to be sure of its frequency or that it's real.", "The dispersion's lines are in the reciprocal axes of the conventional cell, and run from Γ up to the wave that doubles the primitive cell. A point with * is interpolated, which is least sure for the lowest branches, and can make a real mode imaginary. At ζ = 0 the longitudinal modes have their shift for that direction. Here the interpolation may well make the lowest modes too soft."]}, "run_times": {"this_property": ["r²SCAN+rVV10 single point, 2 runs (18 atoms, 24 k-points): 31 s each on 4 vCPUs (Intel Xeon).", "r²SCAN+rVV10 single point, 62 runs: from 7 s (18 atoms, 24 k-points) to 83 s (72 atoms, 6 k-points) on 16 vCPUs, summing to 29 min.", "r²SCAN DFPT permittivity and Born charges with their ground state (18 atoms, 32 k-points, further k-points of its own for the field's response): 16 s on 16 vCPUs (Intel Xeon).", "phonopy, phonon spectrum and thermal properties from given force constants (18 atoms): 8 s on 4 vCPUs (Intel Xeon).", "phonopy, phonon density of states from given force constants (18 atoms): 3 s on 4 vCPUs (Intel Xeon).", "phonopy, phonon dispersion from given force constants (18 atoms): 1 s on 4 vCPUs (Intel Xeon).", "Together these used 7.8 vCPU-hours."]}}